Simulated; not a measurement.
{"formula": "Ba3PdBi2", "space_group": "Pnma", "property": "relaxed structure and formation energy", "method": {"name": "r²SCAN+rVV10", "program": "our DFT code"}, "notes": ["A learned potential took the relaxation's first steps, and DFT finished it. No distortion of lower symmetry was looked for, except any that an order of spins or orbitals brings, so the crystal may be unstable against one.", "The values with spin–orbit coupling rest on a further run, with no atom moved. All the others leave it out. In our tests on six compounds, our DFT code and VASP differed by 0.01 eV per atom on average in the coupling's effect on the formation energy.", "The hull is built from a list of measured and predicted phases of these elements, in the same method. Most of those were relaxed by a learned potential and then loosely by DFT, which in a few left the potential's cell as it was.", "In our tests the cohesive energies of 22 transition metals missed by 0.4 eV per atom on average, and a compound carries its elements' errors in proportion.", "Without spin–orbit coupling, which lowers free atoms of Tl, Pb, Bi and Po, the cohesive energy is too high.", "A label such as Ba1 counts that element's sites, in the structure's order.", "The formation energy is relative to bcc Ba, fcc Pd (ferromagnetic in r²SCAN+rVV10, unlike the real metal; the moments lower that metal by about 10 meV per Pd atom) and rhombohedral Bi.", "Our list of phases has no other structure of this formula, so none was compared.", "Its band edges weren't searched for again with spin–orbit coupling, so its gap with that may be too wide. Its two gaps alone don't show whether spin–orbit coupling has inverted the bands.", "Without spin–orbit coupling, the gap in r²SCAN+rVV10 of a compound of Pb, Bi or Po can be far wider than the real one, as it is in PbTe and Bi₂Te₃.", "With spin–orbit coupling a gap in r²SCAN+rVV10 is usually too narrow, unless the bands are inverted, so it needn't be nearer the real one than the gap without."], "caution": "Some of these results are doubtful; see the notes after them.", "structure": {"cell": {"a": 13.726, "b": 4.988, "c": 13.078}, "sites": [["Ba", "4c", 0.0543, 0.25, 0.1221], ["Ba", "4c", 0.2281, 0.25, 0.7978], ["Ba", "4c", 0.3854, 0.25, 0.0499], ["Pd", "4c", 0.1208, 0.25, 0.364], ["Bi", "4c", 0.2978, 0.25, 0.4905], ["Bi", "4c", 0.4833, 0.25, 0.8062]], "relaxed_in": "r²SCAN+rVV10", "before_relaxation": {"source": "a calculated one from the Alexandria database", "space_group": "Pnma", "cell": {"a": 13.859, "b": 5.035, "c": 13.478}, "sites": [["Ba", "4c", 0.0561, 0.25, 0.125], ["Ba", "4c", 0.2247, 0.25, 0.8027], ["Ba", "4c", 0.3855, 0.25, 0.0496], ["Pd", "4c", 0.1229, 0.25, 0.366], ["Bi", "4c", 0.2993, 0.25, 0.4916], ["Bi", "4c", 0.4809, 0.25, 0.8079]]}}, "values": {"formation_energy_eV_per_atom": -1.05, "energy_above_hull_meV_per_atom": 4, "cohesive_energy_eV_per_atom": 3.75, "band_gap_eV": 0.37, "gap_is_direct": false, "least_direct_gap_eV": 0.4, "density_g_per_cm3": 6.95, "volume_Å3_per_atom": 37.31, "magnetic_order": "none", "formation_energy_with_spin_orbit_eV_per_atom": -1.035, "band_gap_with_spin_orbit_eV": 0.25, "least_direct_gap_with_spin_orbit_eV": 0.25, "dimensions_of_bonding": 3, "is_polar": false, "nearest_neighbours_Å": {"Pd–Bi": 2.94, "Ba–Pd": 3.29}, "neighbours": {"Ba1": "1 Pd at 3.29 Å and 5 Bi (2 at 3.50, 2 at 3.65 and 1 at 3.82 Å)", "Ba2": "2 Pd at 3.36 Å, 5 Bi (4 at 3.50 to 3.62 and 1 at 4.13 Å) and 3 Ba (1 at 3.94 and 2 at 4.38 Å)", "Ba3": "3 Pd (1 at 3.42 and 2 at 3.48 Å), 5 Bi (1 at 3.46, 2 at 3.61 and 2 at 3.63 Å) and 5 Ba (1 at 3.94, 2 at 4.22 and 2 at 4.38 Å)", "Pd": "3 Bi (1 at 2.94 and 2 at 2.97 Å) and 6 Ba at 3.29 to 3.48 Å", "Bi1": "1 Pd at 2.94 Å and 8 Ba at 3.56 to 4.13 Å", "Bi2": "2 Pd at 2.97 Å (114° apart) and 7 Ba at 3.46 to 3.62 Å"}, "lowest_mixture_of_other_formulas": [{"formula": "Ba5Bi4", "space_group": "Cmce", "share_of_atoms": 0.75, "formation_energy_eV_per_atom": -1.187, "structure_is_by_analogy": true}, {"formula": "BaPd2", "space_group": "Fd-3m", "share_of_atoms": 0.25, "formation_energy_eV_per_atom": -0.657, "structure_is_from": "the Materials Project"}], "energy_above_that_mixture_meV_per_atom": 4}, "notes_on_the_results": {"notes": ["With a gap as narrow as this crystal's, r²SCAN+rVV10 can put the wrong valley lowest, as it does in Ge.", "The relaxed crystal is itself among the listed phases, one from Alexandria.", "No moments survive from a start with parallel spins.", "The band gap is indirect, from a point near k = (0, 0, 0.33) to a point near k = (0, 0, 0.11). At their nearest, the two edges' k-points lie 0.11 Å⁻¹ apart. The least direct gap lies at a point near k = (0, 0, 0.12). Here k is in the reciprocal axes of the conventional cell."], "on_the_method": {"known_error": "On compounds with a large volume per atom in our tests, it missed measured formation enthalpies by 0.06 eV per atom and volumes by 1.7% on average. Its competing phases and elements may have used any of our builds. Put on one zero, their energies agreed within 0.13 meV per atom in nine of ten, but about one magnetic run in fifty ended in another state."}}, "run_times": {"relaxation_and_ground_state": ["The learned potential PET-MAD, first guess at the structure, which DFT may not use (24 atoms): 11 s on 4 vCPUs (Intel Xeon).", "Our DFT code, r²SCAN+rVV10 single point, 3 runs (24 atoms): from 33 s (12 k-points) to 49 s (48 k-points) on 4 vCPUs, summing to 2.0 min.", "Our DFT code, r²SCAN+rVV10 relaxation, 2 runs (24 atoms): 3 s (40 k-points, 2 steps) and 5 s (24 k-points, 7 steps) on one H100 GPU.", "Our DFT code, r²SCAN+rVV10 single point with band energies (24 atoms, 32 k-points, bands at 62 k-points): 4 s on one H100 GPU.", "Our DFT code, r²SCAN+rVV10 single point with band energies (24 atoms, 32 k-points, bands at 32 k-points): 24 s on 16 vCPUs (AMD EPYC).", "Our DFT code, r²SCAN+rVV10 single point with band energies (24 atoms, 32 k-points, bands at 7 k-points): 60 s on 4 vCPUs (Intel Xeon 6975P-C).", "Our DFT code, r²SCAN+rVV10+SOC single point with band energies, 2 runs (24 atoms, 12 k-points, bands at 14 k-points): 4 to 5 s each on one H100 GPU.", "Together these used 19 vCPU-minutes and 22 s of an H100."]}}